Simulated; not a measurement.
{"formula": "Mn2FeNbO6", "space_group": "R3", "property": "surface energy and band edges", "of": {"face": "(1 0 -1 4)", "terminations": ["half a plane of O, with 2 O at 0.98 Å and FeNb at 1.23 Å beneath it as cut", "half a plane of O, with 2 O at 0.66 Å and 2 Mn at 1.18 Å beneath it as cut"]}, "method": {"name": "r²SCAN+U (U = 1.7 eV on Mn and 2.5 eV on Fe) on a slab", "program": "dft"}, "notes": ["The cut leaves half of one plane on each side, and a face that ends in a whole plane can have very different values.", "The cut breaks 9.9 Mn–O (2.12 to 2.33 Å), 7.4 Fe–O (1.94 to 2.18 Å) and 2.5 Nb–O (2.11 Å) bonds per nm², for the two new faces together.", "The slab's two sides differ, so its energy and stress are their means, and any pair of numbers is in the order of the terminations.", "With a U, the d or f electrons at a face may have several states, and no other was sought.", "The slab is bare and stoichiometric. A learned potential (PET-OMat) chose its cut.", "The remaining notes are on the crystal's structure and ground state.", "A non-collinear magnetic order, of which none was calculated, may be lower.", "In our tests on oxides, the gap in r²SCAN with a U missed measured ones by 0.5 eV on average, and was about as often too wide as too narrow.", "r²SCAN+U can choose the wrong magnetic order, or give one to a crystal that really has none."], "caution": "Some of these results are doubtful; see the notes after them.", "structure": {"cell": {"a": 5.263, "c": 13.979}, "sites": [["Mn", "3a", 0, 0, 0], ["Mn", "3a", 0, 0, 0.4939], ["Fe", "3a", 0, 0, 0.719], ["Nb", "3a", 0, 0, 0.2156], ["O", "9b", 0.0491, 0.3416, 0.2804], ["O", "9b", 0.0529, 0.7011, 0.7816]], "relaxed_in": "r²SCAN+U (U = 1.7 eV on Mn and 2.5 eV on Fe)", "starting_structure": "a calculated one from the Materials Project", "slab": {"atoms": 120, "thickness_A": 16.6, "surface_cell": {"a": 5.26, "b": 15.32, "gamma": 90.0}}}, "values": {"mean_surface_energy_J_per_m2": null, "ionisation_energy_eV": null, "electron_affinity_eV": null}, "ground_state": {"method": "r²SCAN+U", "program": "dft", "energy_above_hull_meV_per_atom": 36, "magnetic_order": "antiferromagnetic"}, "notes_on_the_results": {"notes": ["As cut, the slab has an electric field inside, from a polar cut or from charge that passes between its sides, and it wasn't relaxed. Another termination of this face needn't have one. Such a field tilts a slab's levels, and makes its energy depend on its thickness. So its figures are unreliable, and none is given as a value."], "on_the_method": {"known_error": "None applies, since it gives no value."}}, "run_times": {"this_property": ["The learned potential PET-OMat, first guess at the structure, which DFT may not use (20 atoms): 13 s on 4 vCPUs (Intel Xeon).", "The learned potential PET-OMat, screening and relaxations of candidate slabs, 5 runs: from 62 s (at most 96 atoms, 1 face) to 8.0 min (at most 200 atoms, 7 faces) on 16 vCPUs (AMD EPYC), summing to 16 min.", "r²SCAN+U single point, 20 runs (spin-polarised): from 19 s (20 atoms, 72 k-points) to 31 min (100 atoms, 66 k-points, cell with vacuum) on 16 vCPUs (AMD EPYC), summing to 2.3 h.", "r²SCAN+U single point, 3 runs (120 atoms, spin-polarised, cell with vacuum): from 13 min (44 k-points) to 1.7 h (66 k-points) on 32 vCPUs, summing to 2.2 h.", "r²SCAN+U single point, 2 runs (20 atoms, spin-polarised): 33 s (56 k-points) and 41 s (72 k-points) on 4 vCPUs (AMD EPYC).", "r²SCAN+U relaxation in a fixed cell, 4 runs (spin-polarised, cell with vacuum): from 2.4 min (60 atoms, 8 k-points, 7 steps) to 13 min (100 atoms, 15 k-points, 9 steps) on 16 vCPUs (AMD EPYC), summing to 30 min.", "r²SCAN+U relaxation in a fixed cell (120 atoms, 28 k-points, spin-polarised, cell with vacuum, 7 steps): 10 min on 32 vCPUs (AMD EPYC).", "HSE06 single point with band energies (20 atoms, 32 k-points, bands at 4 k-points, spin-polarised): 68 s on 16 vCPUs (AMD EPYC).", "r²SCAN+U single point with band energies (20 atoms, 32 k-points, bands at 1 k-point, spin-polarised): 13 s on 4 vCPUs (AMD EPYC).", "r²SCAN+U single point with band energies (100 atoms, 18 k-points, bands at 22 k-points, spin-polarised, cell with vacuum): 6.6 min on 16 vCPUs (AMD EPYC).", "HSE06 single point, 2 runs (spin-polarised, cell with vacuum): 9.8 min (60 atoms, 8 k-points) and 19 min (80 atoms, 12 k-points) on 16 vCPUs (AMD EPYC).", "Together these used 134 vCPU-hours.", "These runs were for 5 cuts of its faces together."]}}